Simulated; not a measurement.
{"formula": "C12H18Br4", "space_group": "Cc", "property": "point defect", "of": {"defect": "H vacancy", "site": ["H", "4a", 0.3921, 0.4044, 0.0615]}, "method": {"name": "r²SCAN+rVV10 supercell at one k-point, searched from several starting structures in PBEsol, corrected for its size, and set against HSE06's band edges", "program": "VASP 6.6.1, with our DFT code for the band edges and the permittivity, and pydefect 0.10.1 for the correction"}, "notes": ["The remaining notes are on the crystal's structure and ground state.", "In a crystal of molecules, the gap in r²SCAN+rVV10 was typically 35 to 45% narrower than by G₀W₀ in our tests."], "caution": "Some of these results are doubtful; see the notes after them.", "structure": {"cell": {"a": 6.545, "b": 31.113, "c": 7.548, "beta": 108.2}, "sites": [["C", "4a", 0, 0.0491, 0], ["C", "4a", 0.0085, 0.0815, 0.685], ["C", "4a", 0.1967, 0.1051, 0.2447], ["C", "4a", 0.2086, 0.1086, 0.7373], ["C", "4a", 0.2106, 0.0658, 0.1306], ["C", "4a", 0.2081, 0.1514, 0.7276], ["C", "4a", 0.3346, 0.1904, 0.0943], ["C", "4a", 0.3914, 0.2121, 0.9366], ["C", "4a", 0.3915, 0.4221, 0.3332], ["C", "4a", 0.4026, 0.1796, 0.7861], ["C", "4a", 0.4097, 0.1286, 0.3313], ["C", "4a", 0.4786, 0.1535, 0.1872], ["H", "4a", 0.0342, 0.3948, 0.899], ["H", "4a", 0.021, 0.017, 0.9513], ["H", "4a", 0.0443, 0.2709, 0.4905], ["H", "4a", 0.0487, 0.34, 0.3345], ["H", "4a", 0.0436, 0.0492, 0.6457], ["H", "4a", 0.0539, 0.1681, 0.6786], ["H", "4a", 0.0766, 0.1268, 0.1556], ["H", "4a", 0.1312, 0.0956, 0.3552], ["H", "4a", 0.1702, 0.1782, 0.043], ["H", "4a", 0.2333, 0.4362, 0.2646], ["H", "4a", 0.2682, 0.2361, 0.8747], ["H", "4a", 0.3184, 0.0707, 0.0474], ["H", "4a", 0.3629, 0.0918, 0.784], ["H", "4a", 0.3642, 0.3899, 0.3804], ["H", "4a", 0.3941, 0.1505, 0.4391], ["H", "4a", 0.3921, 0.4044, 0.0615], ["H", "4a", 0.4161, 0.1984, 0.6675], ["H", "4a", 0.4901, 0.132, 0.0766], ["Br", "4a", 0.2785, 0.3263, 0.7948], ["Br", "4a", 0.2901, 0.46, 0.6397], ["Br", "4a", 0.3119, 0.2344, 0.2777], ["Br", "4a", 0.3645, 0.02, 0.3069]], "relaxed_in": "r²SCAN+rVV10", "starting_structure": "a measured one from the Crystallography Open Database"}, "values": {"host_band_gap_eV": 5.36, "stable_charges": [1, 0, -1], "further_charges_may_be_stable": true, "transition_levels": [{"charges": "+1/0", "above_valence_band_eV": 0.88, "below_conduction_band_eV": 4.48}, {"charges": "0/-1", "above_valence_band_eV": 3.12, "below_conduction_band_eV": 2.23}], "formation_energy_with_fermi_level_at_valence_band_top_eV": {"+1": 0.26, "0": 1.14, "-1": 4.26}, "formation_energy_with_fermi_level_in_mid_gap_eV": 1.14, "growth_for_these_energies": {"chemical_potentials_from_elements_at_0_K_eV": {"H": -0.32}, "in_equilibrium_with": ["the phases into which the crystal would decompose, in its place", "elemental C", "solid HBr from the Materials Project", "solid CH₄ from the Materials Project"]}, "unpaired_electrons": {"+1": 0, "0": 1, "-1": 0}}, "ground_state": {"method": "r²SCAN+rVV10", "program": "our DFT code", "energy_above_hull_meV_per_atom": 88, "magnetic_order": "none"}, "notes_on_the_results": {"notes": ["Charges from +3 to −1 were calculated, in a supercell of 204 atoms whose images lie 11.4 Å apart. There, at one mean-value k-point, away from Γ, VASP relaxed ten defect structures with PBEsol, and then, with r²SCAN+rVV10, the best at each charge that the defect held. A relaxation stops, often at its first step in the second functional, once it is predicted to gain under 4 meV more in the first or 8 meV in the second, and that gain is counted. One that runs out of steps may have up to 50 meV left. The size correction (after Kumagai and Oba) uses a static permittivity of 2.9 to 3.2 by axis. Of three sites it is on the one that is lowest at a charge of +1, by 0.30 and 0.54 eV in PBEsol. Its other charges were started only there, and on another site its levels may differ. Of the 18 sites that H has, only three were calculated.", "Aligned by the mean electrostatic potential, HSE06's valence-band top lies 0.48 eV below r²SCAN+rVV10's, and its conduction-band bottom 0.47 eV above r²SCAN+rVV10's, whose gap is 4.41 eV with the supercell's settings. Unless it is said below, a deep level stays put while those edges move, so its depth changes by that edge's shift.", "At a charge of +1, one H atom nearby moves 1.0 Å, and then has 1 C at 1.09 Å, while 3 other H atoms move 0.6 to 0.8 Å. At a charge of 0, with one unpaired electron and 82% of the atoms' spin on three C, one H atom nearby moves 1.0 Å, and then has 1 C at 1.10 Å, while 2 other H atoms move 0.7 to 0.8 Å. At a charge of −1, one C atom nearby moves 1.0 Å towards the site, and then has 1 H at 1.08 Å, while one other C atom moves 0.5 Å away from the site.", "By these energies the crystal can't form from Br₂ and H₂ at 1000 K and 1 bar (−1.08 eV for Br and −0.71 eV for H), so, of the growths that its competing phases allow, the one that needs the least of those gases is taken, whether or not it is the best. These energies put the crystal 88 meV per atom above its competing phases of other formulas, so it is taken as level with them, which narrows the chemical potentials' range or fixes them.", "At a charge of −1 the defect can capture a hole from the valence-band top, which frees 3.13 eV. Its luminescence isn't settled, since with the atoms held the charge of 0 didn't stay on the defect, so these numbers are only for information. The atoms then move, by 10.5 amu^½ Å in mass-weighted distance, and give 1.52 eV to phonons, so the emission peaks at 1.61 eV. Of that relaxation, 0.04 eV is the correction for the cell's size, mostly for the ions' polarisation beyond it. The motion and its forces are only those within the cell. By the forces that set off that motion, the phonons' mean energy is 26 meV, and so the Huang–Rhys factor is 59. That makes the band 0.47 eV wide at half its height in the cold, and 0.69 eV at 300 K. The two states' parabolas cross 0.42 eV up, which is the classical barrier to capture without light. Any error in HSE06's gap passes into these energies.", "A separate search, for the crystal's doping limits, found this defect lower, with a formation energy at the valence-band top of 3.78 eV at a charge of −1, though perhaps on another site. So a stable charge or a level may be missing or wrong here.", "With the Fermi level less than 1.09 eV below the conduction-band bottom its energy is below zero, so it would form until it had pushed the Fermi level back. No growth is in equilibrium with so unstable a crystal. Its own atoms' chemical potentials are on average 0.09 eV higher than those that are used, and one element's may be many times that, which would shift the formation energies, but not the levels.", "Only the nearest neighbours are listed, so longer bonds may be left out. HSE06 often makes so wide a gap too narrow, by a few tenths of an eV or, in the widest, by over 2 eV, so levels may lie further from one edge or both than is given, and one just inside the true gap may be missed. The edges' error also passes into the formation energies of charged states, and of those with a shallow or localised carrier."], "on_the_method": {"known_error": "This sort of defect wasn't checked systematically, but donors' levels deeper than 0.1 eV were 0.4 eV from measured ones on average, and anion vacancies' 0.6 eV; formation energies were 0.5 eV off for Schottky and Frenkel pairs, nearly all in halides, and a like calculation of neutral oxygen vacancies was 0.8 eV off."}}, "run_times": {"this_property": ["Our DFT code, r²SCAN single point, 2 runs (68 atoms): 12 s (15 k-points) and 27 s (60 k-points) on 16 vCPUs (AMD EPYC).", "Our DFT code, r²SCAN single point with band energies, 3 runs (68 atoms): from 17 s (15 k-points, bands at 13 k-points) to 29 s (15 k-points, bands at 35 k-points) on 16 vCPUs (AMD EPYC), summing to 65 s.", "Our DFT code, HSE06 single point with band energies (68 atoms, 9 k-points, bands at 2 k-points): 2.0 min on 32 vCPUs (AMD EPYC).", "Our DFT code, r²SCAN DFPT Γ-point phonons, permittivity and Born charges with their ground state (68 atoms, 15 k-points, further k-points of its own for the field's response): 5.5 min on 16 vCPUs (AMD EPYC).", "pydefect, finite-size charge corrections, 10 runs: 2 to 3 s each on 4 vCPUs (AMD EPYC), summing to 25 s.", "Its runs, timed or not, include those on the perfect crystal, and any on an element, but not those behind its hull of competing phases."]}}